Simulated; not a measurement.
{"formula": "Mg5(BO3)3F", "space_group": "Pnma", "property": "band gap under pressure", "method": {"name": "r²SCAN, from cells of slightly less and more volume with the shape and atoms relaxed, at 0 K", "program": "dft", "known_error": "In our tests of r²SCAN on nine mostly stiff crystals without moments, the gap's dE/d ln V was on average 1.0 eV from the measured one and its dE/dP 7 meV per GPa, though a soft crystal's error per GPa can be many times that."}, "notes": ["The remaining notes are on the crystal's structure and ground state.", "The gap in r²SCAN is typically 20 to 30% too narrow, by our tests."], "structure": {"cell": {"a": 10.046, "b": 14.822, "c": 4.528}, "sites": [["Mg", "4c", 0.0808, 0.25, 0.0027], ["Mg", "8d", 0.1312, 0.0571, 0.4996], ["Mg", "8d", 0.1515, 0.6487, 0.4891], ["B", "4c", 0.2223, 0.25, 0.4538], ["B", "8d", 0.0743, 0.576, 0.0354], ["O", "4c", 0.2537, 0.25, 0.7486], ["O", "8d", 0.0079, 0.1352, 0.8112], ["O", "8d", 0.0542, 0.5546, 0.7431], ["O", "8d", 0.1845, 0.5455, 0.194], ["O", "8d", 0.2007, 0.171, 0.2975], ["F", "4c", 0.4427, 0.25, 0.1849]], "relaxed_in": "r²SCAN", "starting_structure": "a calculated one from the Materials Project"}, "values": {"gap_slope_with_pressure_meV_per_GPa": 68.3, "gap_slope_with_log_volume_eV": -8.98, "least_direct_gap_slope_with_log_volume_eV": -8.58, "hydrostatic_bulk_modulus_GPa": 132}, "ground_state": {"method": "r²SCAN", "program": "dft", "energy_above_hull_meV_per_atom": 0, "band_gap_eV": 6.17, "magnetic_order": "none"}, "notes_on_the_results": {"notes": ["With 2% less and more volume (steps of 0.02 in ln V), and the shape and atoms relaxed, the pressure changes by +2.75 and −2.51 GPa, which is a bulk modulus of 132 GPa. Each 1% of volume changes a by 0.41%, b by 0.35% and c by 0.24%.", "The r²SCAN gap changes by +182 meV when squeezed and by −178 meV when stretched, so dE/d ln V is −8.98 eV and dE/dP is 68.3 meV per GPa.", "The least direct gap changes by +173 meV when squeezed and by −170 meV when stretched, so its dE/d ln V is −8.58 eV and its dE/dP is 65.2 meV per GPa."]}, "run_times": {"this_property": ["r²SCAN relaxation in a fixed cell, 6 runs (72 atoms, 60 k-points): from 36 s (2 steps) to 1.7 min (3 steps) on 16 vCPUs, summing to 6.4 min.", "r²SCAN single point with band energies, 3 runs (72 atoms, 16 k-points, bands at 52 k-points): 24 to 36 s each on 16 vCPUs, summing to 90 s.", "Together these used 2.1 vCPU-hours."]}}